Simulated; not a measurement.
{"formula": "Mg14ZnAl", "space_group": "P4/mmm", "property": "electric field gradients and quadrupole couplings", "method": {"name": "r²SCAN", "program": "dft", "known_error": "In our tests on 74 crystals, 83 quadrupole couplings of various elements lay typically 10% from the measured ones, and within 25% four times in five, though small ones can be far off."}, "notes": ["The gradients are for atoms at rest. Vzz is the tensor's principal value of largest size. A coupling is the size of eQVzz/h, for the isotope's tabulated quadrupole moment Q (Stone, IAEA, INDC(NDS)-0833, 2021). A site's number counts its element's sites in the structure's order."], "caution": "Some of these results are doubtful; see the notes after them.", "structure": {"cell": {"a": 6.254, "c": 8.782}, "sites": [["Mg", "1a", 0, 0, 0], ["Mg", "1c", 0.5, 0.5, 0], ["Mg", "2e", 0, 0.5, 0.5], ["Mg", "2f", 0, 0.5, 0], ["Mg", "8r", 0.2485, 0.2485, 0.2622], ["Zn", "1b", 0, 0, 0.5], ["Al", "1d", 0.5, 0.5, 0.5]], "relaxed_in": "r²SCAN", "starting_structure": "a guess, made by putting other elements into a known structure and scaling its cell"}, "values": {"sites": {"Mg1": {"Vzz_1e21_V_per_m2": null}, "Mg2": {"Vzz_1e21_V_per_m2": -0.08, "asymmetry": 0.0, "isotope": "25Mg", "quadrupole_coupling_size_MHz": 0.394, "highest_NQR_line_MHz": 0.118}, "Mg3": {"Vzz_1e21_V_per_m2": null}, "Mg4": {"Vzz_1e21_V_per_m2": 0.02}, "Mg5": {"Vzz_1e21_V_per_m2": 0.08, "asymmetry": 0.02, "isotope": "25Mg", "quadrupole_coupling_size_MHz": 0.379, "highest_NQR_line_MHz": 0.114}, "Zn": {"Vzz_1e21_V_per_m2": 0.82, "asymmetry": 0.0, "isotope": "67Zn", "quadrupole_coupling_size_MHz": 2.42, "highest_NQR_line_MHz": 0.725}, "Al": {"Vzz_1e21_V_per_m2": 0.37, "asymmetry": 0.0, "Vzz_axis": "along c", "isotope": "27Al", "quadrupole_coupling_size_MHz": 1.33, "highest_NQR_line_MHz": 0.398}}}, "ground_state": {"method": "r²SCAN", "program": "dft", "energy_above_hull_meV_per_atom": 33, "magnetic_order": "none"}, "notes_on_the_results": {"notes": ["In 10²¹ V/m², Vzz comes out as −0.14 (asymmetry 0.00) at Mg1 and −0.1 (asymmetry 0.90) at Mg3. That isn't given as a value, since it changes much with the k-points.", "At Al, a coarser mesh of k-points changes the gradient by 15%.", "By Löwdin's projections, Al's p orbital along the axis of Vzz holds 1.22 electrons, and the two across it 1.23 each on average. These counts move charge from anions to cations, so they compare only between sites with like neighbours, and to about 0.03 electron. In our tests an imbalance of under 0.2 electron followed the gradient poorly.", "At Mg2, Mg4, Mg5 and Zn, a coarser mesh of k-points may change the gradient by up to a quarter, or by 0.04 × 10²¹ V/m² where it is small.", "At Mg4 the asymmetry comes out as 0.38, and 25Mg's coupling and highest NQR line as 0.086 and 0.025 MHz. Only Vzz is given as a value, and it shows only that the gradient is near zero, since in a metal so small a one may be mostly the k-mesh's noise.", "Where the asymmetry is near 1, Vzz's sign and axis say little."]}, "run_times": {"this_property": ["r²SCAN single point with electric field gradients (16 atoms, 500 k-points): 19 s on 16 vCPUs (Intel Xeon).", "r²SCAN single point with electric field gradients (16 atoms, 256 k-points): 37 s on 4 vCPUs (Intel Xeon).", "r²SCAN single point (16 atoms, 640 k-points): 23 s on 16 vCPUs (Intel Xeon).", "Together these used 14 vCPU-minutes."]}}